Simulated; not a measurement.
{"material": "Al(001) on MgSiN₂(100) (β-NaFeO₂ structure)", "family": "metal films on ceramics with which they would react", "design": {"metal": "Al(001)", "substrate": "MgSiN2(100)"}, "interface": "Al(001) on MgSiN₂(100) (β-NaFeO₂ structure)", "metal_structure": "fcc", "model": "A clean film on a clean face, at 0 K. It is strained to a common cell with at least six of its atoms to a layer, and never to a smaller one or a multiple of that, even where the two lattices match, so it usually meets the face at many different sites. The work of adhesion is the work to part them, or twice the metal's surface energy if that is less. The contact angle follows from it by the Young–Dupré equation.", "method": "r²SCAN+rVV10 with PAW at 450 eV, in the DFT code. The learned potential PET-MAD searched for the face's reconstruction and the film's placing, and DFT relaxed the lowest that it found, with the ceramic's lower half held and the film's outer layers rigid. There is no dipole correction. Each material's crystal and surface energy, and an insulator's band edges, were calculated once beforehand, and aren't among this design's timed runs.", "check_against_measurements": {"summary": "This method failed its check. On 45 pairs that would react, changes in the work of adhesion were 1.3 J/m² from those of liquid drops, mostly read at second hand, where 0.45 was allowed and predicting none gives 0.94. Under half of the large changes had the right sign. The drops' works were divided by 0.78, for temperature. A real drop lies on the products of its reaction, while this film lies on the unreacted crystal. The angle was not scored, and the height and any barrier are unchecked.", "properties": {}}, "caution": "Some of these results are doubtful; see the notes after them.", "work_of_adhesion_J_per_m2": 1.84, "work_to_part_J_per_m2": 1.84, "work_to_part_before_sides_relax_J_per_m2": 3.05, "work_to_part_by_PET_MAD_J_per_m2": 1.55, "given_back_as_sides_relax_J_per_m2": {"film": 0.47, "ceramic": 0.75}, "contact_angle_degrees": 58, "metal_surface_energy_J_per_m2": 1.2, "ceramic_surface_energy_mean_of_both_faces_J_per_m2": 2.28, "first_layer_above_highest_ceramic_atom_angstrom": 2.06, "first_layer_to_nearest_ceramic_atom": {"Al–N": {"least_angstrom": 1.86, "mean_angstrom": 2.66, "film_atoms": 12, "film_atoms_near_the_least": 6, "near_means_within_angstrom": 0.35}, "Al–Mg": {"least_angstrom": 2.72, "mean_angstrom": 3.1, "film_atoms": 12, "film_atoms_near_the_least": 7, "near_means_within_angstrom": 0.35}, "Al–Si": {"least_angstrom": 2.55, "mean_angstrom": 3.04, "film_atoms": 12, "film_atoms_near_the_least": 7, "near_means_within_angstrom": 0.35}}, "in_the_top_angstrom_of_a_cell_of_the_bare_face": "3 N, 2 Mg and 2 Si", "area_angstrom2": 96.2, "film_principal_strains": [0.0494, -0.0395], "angle_as_laid_between_film_shortest_in_plane_bond_and_face_shortest_repeat_degrees": 10.5, "k_mesh": [3, 2, 1], "electron_barrier_with_HSE06_edges_eV": 2.59, "ceramic_HSE06_gap_on_its_mesh_eV": 5.58, "barrier_range_over_the_middle_atoms_eV": 0.57, "barrier_definition": "The bulk's HSE06 conduction edge, lined up on the electrostatic potential at the slab's middle atoms, less the slab's r²SCAN+rVV10 Fermi level. The range is the span of those atoms' line-ups. That span is between single sites of a thin, relaxed slab, and isn't the mean's error. In 173 test designs the innermost atoms alone moved the mean by at most about 0.25 eV.", "bulk_HSE06_and_r2SCAN_edges_seconds_on_16_CPUs": 57, "crystals": ["MgSiN₂ is indexed in Pna21, with a = 5.263 Å, b = 6.444 Å, c = 4.979 Å, as DFT relaxed it. It started from the Materials Project's entry mp-3677, which PET-MAD relaxed first."], "structure_relaxed_by_PET_MAD": {"cell_angstrom": [[-6.444, 4.979, 0.0], [-6.444, -9.957, 0.0], [0.0, 0.0, 28.373]], "elements": ["N", "N", "N", "Mg", "Mg", "Mg", "Si", "Si", "Si", "N", "N", "N", "N", "N", "N", "Si", "Si", "Si", "Mg", "Mg", "Mg", "N", "N", "N", "N", "N", "N", "Mg", "Mg", "Mg", "Si", "Si", "Si", "N", "N", "N", "N", "N", "N", "Si", "Si", "Si", "Mg", "Mg", "Mg", "N", "N", "N", "N", "N", "N", "Mg", "Mg", "Mg", "Si", "Si", "Si", "N", "N", "N", "N", "N", "N", "Si", "Si", "Si", "Mg", "Mg", "Mg", "N", "N", "N", "N", "N", "N", "Mg", "Mg", "Mg", "Si", "Si", "Si", "N", "N", "N", "N", "N", "N", "Si", "Si", "Si", "Mg", "Mg", "Mg", "N", "N", "N", "Al", "Al", "Al", "Al", "Al", "Al", "Al", "Al", "Al", "Al", "Al", "Al", "Al", "Al", "Al", "Al", "Al", "Al", "Al", "Al", "Al", "Al", "Al", "Al", "Al", "Al", "Al", "Al", "Al", "Al", "Al", "Al", "Al", "Al", "Al", "Al", "Al", "Al", "Al", "Al", "Al", "Al", "Al", "Al", "Al", "Al", "Al", "Al"], "positions_angstrom": [[-5.499, -5.445, 5.5], [-11.943, -5.445, 5.5], [-5.499, -0.466, 5.5], [-5.625, -7.455, 5.537], [-5.625, 2.503, 5.537], [-5.625, -2.476, 5.537], [-8.925, -2.378, 6.056], [-8.925, -7.356, 6.056], [-2.481, -2.378, 6.056], [-9.052, -0.76, 5.852], [-9.052, -5.739, 5.852], [-2.608, -0.76, 5.852], [-10.311, -3.265, 6.28], [-3.867, 1.714, 6.28], [-3.867, -3.265, 6.28], [-10.567, -5.024, 6.349], [-4.124, -0.045, 6.349], [-4.124, -5.024, 6.349], [-7.215, -0.059, 6.391], [-7.215, -5.037, 6.391], [-0.771, -0.059, 6.391], [-7.428, -2.954, 6.592], [-7.428, -7.933, 6.592], [-7.428, 2.024, 6.592], [-4.21, -5.403, 8.116], [-10.654, -5.403, 8.116], [-4.21, -0.424, 8.116], [-10.506, -2.541, 8.281], [-4.063, 2.438, 8.281], [-4.063, -2.541, 8.281], [-7.239, -2.474, 8.318], [-7.239, -7.452, 8.318], [-7.239, 2.505, 8.318], [-7.064, -0.756, 8.411], [-7.064, -5.734, 8.411], [-0.62, -0.756, 8.411], [-5.841, -8.23, 8.925], [-5.841, 1.727, 8.925], [-5.841, -3.252, 8.925], [-12.079, -4.978, 9.025], [-5.635, 0.001, 9.025], [-5.635, -4.978, 9.025], [-8.874, -0.06, 9.099], [-8.874, -5.038, 9.099], [-2.43, -0.06, 9.099], [-8.664, -2.935, 9.228], [-8.664, -7.914, 9.228], [-2.22, -2.935, 9.228], [-5.466, -5.417, 10.736], [-11.894, -5.409, 10.732], [-5.459, -0.44, 10.721], [-5.673, -7.522, 10.857], [-5.653, 2.45, 10.842], [-5.677, -2.544, 10.851], [-8.87, -2.486, 10.932], [-8.851, -7.466, 10.939], [-2.42, -2.48, 10.919], [-9.069, -0.759, 11.058], [-9.056, -5.74, 11.05], [-2.606, -0.755, 11.045], [-10.3, -3.233, 11.575], [-3.844, 1.736, 11.553], [-3.85, -3.243, 11.546], [-10.479, -4.964, 11.656], [-4.041, 0.009, 11.626], [-4.054, -4.968, 11.66], [-7.255, -0.04, 11.696], [-7.254, -5.052, 11.744], [-0.792, -0.056, 11.728], [-7.452, -2.938, 11.892], [-7.436, -7.912, 11.934], [-7.431, 2.068, 11.86], [-4.274, -5.382, 13.388], [-10.668, -5.4, 13.365], [-4.255, -0.458, 13.31], [-10.509, -2.518, 13.53], [-4.021, 2.444, 13.496], [-4.067, -2.551, 13.477], [-7.34, -2.47, 13.579], [-7.323, -7.486, 13.657], [-7.292, 2.517, 13.544], [-7.108, -0.74, 13.648], [-7.122, -5.747, 13.708], [-0.606, -0.744, 13.694], [-5.871, -8.223, 14.403], [-5.866, 1.73, 14.205], [-5.894, -3.217, 14.28], [-12.069, -4.997, 14.318], [-5.66, -0.017, 14.217], [-5.704, -4.977, 14.316], [-8.902, 0.001, 14.412], [-8.907, -4.975, 14.443], [-2.452, -0.126, 14.355], [-8.741, -2.887, 14.5], [-8.733, -7.997, 14.521], [-2.268, -2.856, 14.425], [-6.976, -0.482, 16.765], [-9.081, 2.444, 16.223], [-9.637, 0.021, 17.119], [-8.866, -2.587, 16.365], [-12.145, 2.223, 16.186], [-12.341, -0.386, 16.863], [-11.982, -3.035, 16.357], [-11.353, -5.696, 16.737], [-15.132, -0.475, 17.16], [-15.752, -2.955, 16.302], [-5.681, 1.794, 16.142], [-10.683, 4.528, 16.591], [-6.002, 2.528, 18.768], [-9.13, 4.9, 18.816], [-8.637, 1.972, 18.841], [-8.122, -0.958, 19.059], [-11.844, 4.424, 18.962], [-11.329, 1.485, 18.85], [-10.817, -1.498, 18.883], [-10.275, -4.235, 18.878], [-13.991, 1.3, 18.72], [-13.489, -1.864, 18.816], [-12.956, -4.574, 18.672], [-16.182, -2.24, 18.933], [-7.044, 0.694, 20.879], [-10.266, 3.184, 20.879], [-9.729, 0.28, 20.879], [-9.192, -2.625, 20.879], [-12.951, 2.769, 20.879], [-12.414, -0.135, 20.879], [-11.877, -3.04, 20.879], [-11.34, -5.944, 20.879], [-15.099, -0.55, 20.879], [-14.562, -3.454, 20.879], [-7.581, 3.599, 20.879], [-10.803, 6.088, 20.879], [-5.97, 2.354, 22.873], [-9.192, 4.843, 22.873], [-8.655, 1.939, 22.873], [-8.118, -0.965, 22.873], [-11.877, 4.428, 22.873], [-11.34, 1.524, 22.873], [-10.803, -1.38, 22.873], [-10.266, -4.284, 22.873], [-14.025, 1.109, 22.873], [-13.488, -1.795, 22.873], [-12.951, -4.699, 22.873], [-16.173, -2.21, 22.873]]}, "structure_relaxed_by_DFT": {"cell_angstrom": [[-6.444, 4.979, 0.0], [-6.444, -9.957, 0.0], [0.0, 0.0, 28.373]], "elements": ["N", "N", "N", "Mg", "Mg", "Mg", "Si", "Si", "Si", "N", "N", "N", "N", "N", "N", "Si", "Si", "Si", "Mg", "Mg", "Mg", "N", "N", "N", "N", "N", "N", "Mg", "Mg", "Mg", "Si", "Si", "Si", "N", "N", "N", "N", "N", "N", "Si", "Si", "Si", "Mg", "Mg", "Mg", "N", "N", "N", "N", "N", "N", "Mg", "Mg", "Mg", "Si", "Si", "Si", "N", "N", "N", "N", "N", "N", "Si", "Si", "Si", "Mg", "Mg", "Mg", "N", "N", "N", "N", "N", "N", "Mg", "Mg", "Mg", "Si", "Si", "Si", "N", "N", "N", "N", "N", "N", "Si", "Si", "Si", "Mg", "Mg", "Mg", "N", "N", "N", "Al", "Al", "Al", "Al", "Al", "Al", "Al", "Al", "Al", "Al", "Al", "Al", "Al", "Al", "Al", "Al", "Al", "Al", "Al", "Al", "Al", "Al", "Al", "Al", "Al", "Al", "Al", "Al", "Al", "Al", "Al", "Al", "Al", "Al", "Al", "Al", "Al", "Al", "Al", "Al", "Al", "Al", "Al", "Al", "Al", "Al", "Al", "Al"], "positions_angstrom": [[-5.499, -5.445, 5.5], [-11.943, -5.445, 5.5], [-5.499, -0.466, 5.5], [-5.625, -7.455, 5.537], [-5.625, 2.503, 5.537], [-5.625, -2.476, 5.537], [-8.925, -2.378, 6.056], [-8.925, -7.356, 6.056], [-2.481, -2.378, 6.056], [-9.052, -0.76, 5.852], [-9.052, -5.739, 5.852], [-2.608, -0.76, 5.852], [-10.311, -3.265, 6.28], [-3.867, 1.714, 6.28], [-3.867, -3.265, 6.28], [-10.567, -5.024, 6.349], [-4.124, -0.045, 6.349], [-4.124, -5.024, 6.349], [-7.215, -0.059, 6.391], [-7.215, -5.037, 6.391], [-0.771, -0.059, 6.391], [-7.428, -2.954, 6.592], [-7.428, -7.933, 6.592], [-7.428, 2.024, 6.592], [-4.21, -5.403, 8.116], [-10.654, -5.403, 8.116], [-4.21, -0.424, 8.116], [-10.506, -2.541, 8.281], [-4.063, 2.438, 8.281], [-4.063, -2.541, 8.281], [-7.239, -2.474, 8.318], [-7.239, -7.452, 8.318], [-7.239, 2.505, 8.318], [-7.064, -0.756, 8.411], [-7.064, -5.734, 8.411], [-0.62, -0.756, 8.411], [-5.841, -8.23, 8.925], [-5.841, 1.727, 8.925], [-5.841, -3.252, 8.925], [-12.079, -4.978, 9.025], [-5.635, 0.001, 9.025], [-5.635, -4.978, 9.025], [-8.874, -0.06, 9.099], [-8.874, -5.038, 9.099], [-2.43, -0.06, 9.099], [-8.664, -2.935, 9.228], [-8.664, -7.914, 9.228], [-2.22, -2.935, 9.228], [-5.46, -5.421, 10.727], [-11.889, -5.414, 10.725], [-5.452, -0.444, 10.711], [-5.662, -7.519, 10.86], [-5.644, 2.45, 10.848], [-5.668, -2.543, 10.855], [-8.868, -2.487, 10.931], [-8.843, -7.466, 10.938], [-2.414, -2.48, 10.918], [-9.068, -0.76, 11.047], [-9.055, -5.739, 11.041], [-2.601, -0.754, 11.035], [-10.297, -3.235, 11.572], [-3.836, 1.733, 11.545], [-3.844, -3.246, 11.536], [-10.477, -4.969, 11.662], [-4.035, 0.003, 11.63], [-4.051, -4.974, 11.663], [-7.252, -0.034, 11.69], [-7.249, -5.052, 11.742], [-0.787, -0.052, 11.739], [-7.448, -2.948, 11.863], [-7.422, -7.914, 11.909], [-7.426, 2.063, 11.839], [-4.271, -5.392, 13.373], [-10.667, -5.41, 13.354], [-4.249, -0.479, 13.295], [-10.514, -2.52, 13.546], [-4.013, 2.44, 13.496], [-4.059, -2.56, 13.472], [-7.332, -2.473, 13.549], [-7.304, -7.486, 13.637], [-7.28, 2.51, 13.53], [-7.099, -0.747, 13.602], [-7.107, -5.75, 13.674], [-0.594, -0.752, 13.675], [-5.869, -8.232, 14.408], [-5.854, 1.712, 14.172], [-5.89, -3.216, 14.247], [-12.058, -5.022, 14.352], [-5.653, -0.045, 14.222], [-5.697, -4.984, 14.33], [-8.885, -0.018, 14.386], [-8.894, -4.992, 14.42], [-2.44, -0.145, 14.359], [-8.733, -2.892, 14.467], [-8.715, -8.008, 14.478], [-2.259, -2.865, 14.399], [-6.955, -0.436, 16.719], [-9.095, 2.398, 16.197], [-9.622, -0.035, 17.054], [-8.71, -2.622, 16.339], [-12.156, 2.224, 16.147], [-12.322, -0.378, 16.848], [-12.071, -3.068, 16.39], [-11.318, -5.716, 16.737], [-15.098, -0.457, 17.098], [-15.655, -2.972, 16.274], [-5.614, 1.81, 16.084], [-10.651, 4.528, 16.564], [-6.052, 2.519, 18.682], [-9.166, 4.843, 18.769], [-8.664, 1.916, 18.808], [-8.144, -1.021, 18.974], [-11.861, 4.406, 18.907], [-11.325, 1.452, 18.766], [-10.846, -1.472, 18.832], [-10.293, -4.21, 18.775], [-13.991, 1.185, 18.767], [-13.521, -1.945, 18.679], [-12.988, -4.649, 18.635], [-16.226, -2.216, 18.868], [-7.065, 0.68, 20.797], [-10.287, 3.169, 20.797], [-9.75, 0.265, 20.797], [-9.213, -2.639, 20.797], [-12.972, 2.754, 20.797], [-12.434, -0.15, 20.797], [-11.898, -3.054, 20.797], [-11.36, -5.958, 20.797], [-15.12, -0.565, 20.797], [-14.582, -3.469, 20.797], [-7.602, 3.584, 20.797], [-10.824, 6.074, 20.797], [-5.991, 2.34, 22.792], [-9.212, 4.829, 22.792], [-8.676, 1.925, 22.792], [-8.139, -0.98, 22.792], [-11.898, 4.414, 22.792], [-11.36, 1.51, 22.792], [-10.824, -1.394, 22.792], [-10.286, -4.299, 22.792], [-14.046, 1.095, 22.792], [-13.508, -1.809, 22.792], [-12.972, -4.714, 22.792], [-16.194, -2.224, 22.792]]}, "notes_on_the_results": {"warnings": ["The first layer's atoms have moved sideways against one another by 1.0 Å in rms, so that layer has turned or rearranged under the rest of the film, and the results are for that structure. In PET-MAD this placing takes 1.55 J/m² to part, against a median of 1.55 for all 16.", "By PET-MAD's energies of known phases, these two would react, by 0.22 eV an atom. This is their contact before any new phase has grown."]}, "run_times": ["search of a film's placings with PET-MAD (144 atoms): 254 s on 16 vCPUs (AMD EPYC).", "r²SCAN+rVV10 relaxation of a slab, 6 runs (48 to 144 atoms): 24 to 549 s each on 16 vCPUs (AMD EPYC, Intel Xeon).", "r²SCAN+rVV10 levels of a slab (144 atoms): 48 s on 16 vCPUs (Intel Xeon)."]}